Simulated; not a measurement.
{"formula": "AuAlTe2", "space_group": "Pccm", "property": "Mössbauer parameters", "of": {"nucleus": "197Au"}, "method": {"name": "r²SCAN+rVV10", "program": "dft", "known_error": "Those of linear gold(I) were 11 to 38% too small, and those of square-planar gold(III) up to 1.9 mm/s off, most of all where the measured one is near zero."}, "notes": ["Spin–orbit coupling is left out, which can move the gradients at and beside Au and Te. In our tests it moved some heavy elements' by next to nothing, and Bi's in Bi₂Se₃ by over half.", "The remaining notes are on the crystal's structure and ground state.", "Without spin–orbit coupling, a narrow gap in r²SCAN+rVV10 of a compound of Sb, Te, Hg or Tl can be too wide as well as too narrow.", "With spin–orbit coupling a gap in r²SCAN+rVV10 is usually too narrow, so it needn't be nearer the real one than the gap without."], "structure": {"cell": {"a": 5.292, "b": 7.152, "c": 6.552}, "sites": [["Au", "2a", 0, 0, 0], ["Al", "2g", 0, 0.5, 0.25], ["Te", "4q", 0.2814, 0.2955, 0]], "relaxed_in": "r²SCAN+rVV10", "starting_structure": "a calculated one from the Alexandria database"}, "values": {"sites": {"Au": {"isomer_shift_mm_per_s": null, "quadrupole_splitting_mm_per_s": -4.67, "Vzz_1e21_V_per_m2": -43.6, "asymmetry": 0.24, "Vzz_axis": "towards a neighbouring Te"}}}, "ground_state": {"method": "r²SCAN+rVV10", "program": "dft", "energy_above_hull_meV_per_atom": 32, "magnetic_order": "none"}, "notes_on_the_results": {"notes": ["The parameters are for atoms at rest. Velocities are for the γ ray of 77.3 keV. The splitting has the sign of eQVzz, for the ground level's tabulated quadrupole moment Q of +547 mb (Stone, IAEA, INDC(NDS)-0833, 2021).", "At Au the isomer shift comes out as +2.05 mm/s.", "By Löwdin's projections in the DFT code, Au's d orbitals hold 9.78 electrons, and dxy + dx²−y² − (dxz + dyz)/2 − dz² is +0.16, with z along the axis of Vzz. These counts move charge from anions to cations, so they compare only between sites with like neighbours, and to about 0.03 electron. A positive imbalance makes Vzz more positive, but uneven p orbitals, which aren't counted, often outweigh it.", "The isomer shift is against a source in Pt, from the density at the nucleus by a straight line that is fitted to the measured shifts of 12 sites. It misses those by nearly a fifth of their range, so the shift isn't given as a value.", "The remaining notes are on the crystal's structure and ground state.", "Another structure of this formula, one from OQMD in space group Ibam, lies 24 meV per atom below the crystal."]}, "run_times": {"this_property": ["r²SCAN+rVV10 single point with electric field gradients (8 atoms, 160 k-points): 26 s on 4 vCPUs (Intel Xeon).", "r²SCAN+rVV10 single point (8 atoms, 160 k-points): 17 s on 4 vCPUs (AMD EPYC).", "Together these used 2.9 vCPU-minutes."]}}